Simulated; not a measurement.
{"formula": "PbPuO4", "space_group": "Pbcm", "property": "orbital make-up of the electronic states", "method": {"name": "r²SCAN+U (U = 1 eV on Pu), with Löwdin's projections of the states", "program": "dft", "known_error": "We haven't tested it with a U on an f shell, and without a U another choice of orbitals often changes a share by 10 to 60% of itself, and typically moves a centre by 0.1 eV, or by 0.3 for an early metal's d and 0.7 for a metal's p."}, "notes": ["The DFT code projects the states on free atoms' orbitals, made orthogonal by Löwdin's method, and our own script averages over energy, so counts and shares are approximate.", "A shell's centre is the mean energy of the middle 80% of its filled states, over all its element's atoms, and its marks are the means around their 10% and 90% points. Its count includes its share of the bonds, so a formally empty shell has one too.", "What a shell has below the lowest energy that is counted, as in the 2s bands of N, O and F, is left out, so its count can be short.", "Energies are from the valence-band top, and states are counted down to −12 eV, or −17 for Pb 6s. A shell may have gaps between its marks, so its centre is a mean and needn't be a level. Weight in a distant band can pull a mark far out, and the centre too.", "The U lowers the filled states of the shell that it acts on and raises the empty ones, so these figures depend on its size.", "In reality the 5f states of Pu are much changed by spin–orbit coupling and by correlation, which are left out, so their figures are only a rough guide.", "The shares of the highest filled and the lowest empty state are means over any states that are degenerate with them. Those within 0.3 eV can differ, since a flatter band nearby can outweigh that state.", "The rest of the states lies in shells that aren't named, such as most elements' outer s, or in no orbital, as between the atoms. Most metals' empty p shells aren't projected on, so their neighbours' counts and shares take in part of that weight.", "The d shell of Pu is wide enough to take in part of the neighbours' states, so its weight in the filled states can be too high.", "These states are calculated without spin–orbit coupling, which would split Pb 6p.", "The remaining notes are on the crystal's structure and ground state.", "With spin–orbit coupling a gap in r²SCAN+U is usually too narrow, so it needn't be nearer the real one than the gap without.", "r²SCAN+U can choose the wrong magnetic order, or give one to a crystal that really has none."], "caution": "The crystal's structure or ground state is in some doubt; see the notes after the results.", "values": {"filled_shells": {"Pb 6s": {"electrons_per_atom": 1.8, "centre_eV": -5.69, "lower_mark_eV": -7.5, "upper_mark_eV": -1.1}, "Pb 6p": {"electrons_per_atom": 0.8, "centre_eV": -3.59, "lower_mark_eV": -5.0, "upper_mark_eV": -1.5}, "Pu 6d": {"electrons_per_atom": 1.6, "centre_eV": -3.97, "lower_mark_eV": -6.3, "upper_mark_eV": -2.2}, "Pu 5f": {"electrons_per_atom": 4.7, "centre_eV": -2.11, "lower_mark_eV": -3.7, "upper_mark_eV": -0.6}, "O 2p": {"electrons_per_atom": 4.5, "centre_eV": -2.84, "lower_mark_eV": -4.7, "upper_mark_eV": -1.1}}, "shares_within_0.3_eV_of_the_valence_band_top_percent": {"Pu 5f": 49, "O 2p": 41, "Pb 6s": 4, "Pb 6p": 1, "Pu 6d": 1, "the rest": 4}, "shares_within_0.3_eV_of_the_conduction_band_bottom_percent": {"Pu 5f": 83, "O 2p": 13, "Pb 6p": 1, "Pu 6d": 1, "the rest": 2}, "shares_of_the_highest_filled_state_percent": {"O 2p": 64, "Pu 5f": 16, "Pb 6s": 14, "the rest": 6}, "shares_of_the_lowest_empty_state_percent": {"Pu 5f": 85, "O 2p": 10, "Pb 6p": 2, "the rest": 3}, "other_spins_edge_below_the_valence_band_top_eV": 0.12, "other_spins_edge_above_the_conduction_band_bottom_eV": 0.81, "top_and_bottom_have_opposite_spins": true}, "structure": {"cell": {"a": 5.401, "b": 8.012, "c": 8.248}, "sites": [["Pb", "4d", 0.4794, 0.2025, 0.25], ["Pu", "4a", 0, 0, 0], ["O", "4c", 0.1737, 0.25, 0], ["O", "4d", 0.138, 0.5366, 0.25], ["O", "8e", 0.2932, 0.583, 0.5808]], "relaxed_in": "r²SCAN+U (U = 1 eV on Pu)", "starting_structure": "a guess, made by putting other elements into another crystal's structure, and relaxing or resizing it with learned potentials"}, "ground_state": {"method": "r²SCAN+U", "program": "dft", "energy_above_hull_meV_per_atom": 112, "magnetic_order": "ferromagnetic"}, "notes_on_the_results": {"notes": ["The remaining notes are on the crystal's structure and ground state.", "The ground state's moments on plutonium are the spins alone, without the orbital moments that spin–orbit coupling brings. The real moments on plutonium, and their order, may be quite different, or they may vanish.", "The electrons with a U may settle in several states, and this is the lowest that a search found in this cell."]}, "run_times": {"this_property": ["r²SCAN+U single point with density of states (24 atoms, 45 k-points, 490-point k-mesh for the density of states, spin-polarised): 60 s on 16 vCPUs (AMD EPYC)."]}}